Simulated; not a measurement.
{"step": "SiH4* → SiH3* + H*", "covered_by": "(Cp)*, 2 in the cell, or 1.3 a nm²", "abbreviations": {"Cp": "cyclopentadienyl, C5H5"}, "face": "NiSi(111)", "about": "Part of a network of reactions for the thermal atomic layer deposition of NiSi on itself. The slab was cut from the crystal at rev-vdW-DF2's lattice (a = 5.156, b = 3.364, c = 5.600 Å), and is 8.2 Å thick, with its lowest 57% of atoms held and Ni and Si outermost. In rev-vdW-DF2 it had the lowest surface energy, by only 1 to 3%, of 39 endings of 9 low-index faces that aren't polar, each in its smallest cell, at chemical potentials midway between those of the film's equilibria with its two neighbouring solids. In rev-vdW-DF2's tests of this slab with Cl, CO and an adatom, a finer k-mesh than the energies' moved an energy of adsorption by up to 0.01 eV (0.8%), a wider cell (where the site was the same) by 0.009 eV (0.7%), and more held layers by 0.03 eV (2.3%), where the percentages are of those energies' mean size.", "method": "Plane-wave PAW DFT in our DFT code. rev-vdW-DF2 made the structures and vibrations, from starts that learned potentials proposed, and r²SCAN+rVV10, optB88-vdW and RPBE are single points on those structures. optB88-vdW is close kin to rev-vdW-DF2, so their agreement shows little. RPBE has no dispersion, so it binds large fragments too weakly, to the slab and to each other. A star marks what is adsorbed. Energies are electronic, with no zero-point energy unless they say so. PET-MAD ran with D3 dispersion. The slab is Ni56Si64, with its lowest 68 atoms held, in a cell of 1.54 nm² by 25 Å, with a dipole correction. Its k-mesh is 2×2 shifted for structures and 3×3 shifted for energies, which are extrapolated from a Gaussian smearing of 0.2 eV. Each energy had a search for lower electronic states. rev-vdW-DF2's also tested for a magnet, and the other methods have spin only where it found one. In a bond or a structure the slab's atoms are marked (s) and the layer's (l), and z is from the slab's highest atom under the layer alone. Atoms count as bonded within 1.22 times the sum of their covalent radii plus 0.1 Å, and hollows of different stacking aren't told apart. Wavenumbers are with the slab held still, so by the reduced mass the stretch of a bond to one of its atoms is too low, by up to about half where that atom is much the lighter. The layer is held still too, so the stretch of a heavy atom's bond to one of its light atoms can be several times too low. The layer's copies are spectators, and whatever the equation names is added to them. Every structure has that same count, which stay whole on the slab but are arranged anew, and its energy is taken against the layer alone, as its own search arranged it, which needn't be the lowest way. What is added can squeeze the spectators into the rest of a small cell, which can cost more than on a wide face at this coverage. Only a metal atom that is added, bare or in a complex, may bond to spectators, and not if one of its ligands is their like. Any other bond to one counts as another species, and so as another step. Whether such a layer would form, or last at a process's temperature, isn't tested here. Each reactant and product is at its lowest found, in a cell of its own with the whole layer. But SiH4* was sought by landing the free molecule, so a lower form may lie behind a barrier. A path may pass through such a form, and the values still count from the given one.", "the_layer_alone_in_rev-vdW-DF2": {"copies_by_their_bonds": {"C to 1 Si (×3)": 2}}, "search": "The learned potential PET-MAD began 18 scans and 40 guesses with the bonds half made, tried tops in 176 further arrangements of the spectators, and refined the lowest. DFT tried 3 of its lowest paths, and a lower one may exist. Moves between sites, of the spectators too, are taken to be faster than the step.", "known_errors": ["Against 15 barriers of small molecules on Ru, Rh, Ir and NiAl, derived from measurements (three are those of functionals that match molecular beams, one of them RPBE), the mean absolute error was 0.41 eV (46% of the mean size) in rev-vdW-DF2, 0.50 (55%) in r²SCAN+rVV10, 0.35 (39%) in optB88-vdW and 0.16 (18%) in RPBE. On average rev-vdW-DF2 put the 7 from the gas 0.56 eV (77%) too low, the 5 splittings on the surface 0.29 eV (31%) too low and the 3 recombinations 0.28 eV (22%) too high. In rev-vdW-DF2, 29 differences between them of over 0.2 eV (0.87 on average) were 58% off, and 86% had the right sign. So rev-vdW-DF2 missed our pass mark (0.2 eV and 25%, with differences under 50% off and 85% right in sign). RPBE met it. Trends between faces are barely tested. No measured case had a halogen, a precursor or a large ligand, or was on Mo or a silicide.", "That check is of clean faces. Among spectators only two values were checked, water's binding among O on Ru and CO's barrier to burning among O on Rh (with 0.44 of a layer, against the measured 0.5), and the mean absolute error was 0.18 eV (20% of the mean size) in rev-vdW-DF2, 0.33 (37%) in r²SCAN+rVV10, 0.18 (21%) in optB88-vdW and 0.27 (30%) in RPBE. These are too few for a pass.", "A lower arrangement may exist. A fragment that is no step's reactant has seldom had such a start.", "Of 161 random states and tops on covered faces, a search twice as long from another seed found one lower by over 0.1 eV for 29 (18%), by 1.12 eV at most, and only a higher one for 25. It found one for 1 of the 2 that had none.", "In 14 random cases with no spin in the narrower cells, VASP's r²SCAN+rVV10 gave the saddles' heights over their two ends within 0.008 eV of this program's on average (1.0% of their mean size), and 0.04 eV at worst."], "outcome": "The top is a saddle that was converged on DFT's forces, with a negative curvature along its mode. DFT relaxations from its two sides gave the structures before and after it. Those could stop at 0.05 eV/Å, so either may be a shelf and no true minimum.", "top_above_the_reactants_eV": {"covered": {"rev-vdW-DF2": 0.09, "r²SCAN+rVV10": -0.06, "optB88-vdW": 0.25, "RPBE": 0.23, "range": "0.31 eV, 197% of their mean size (0.31 eV without RPBE)"}, "clean": {"rev-vdW-DF2": 0.2, "r²SCAN+rVV10": 0.15, "optB88-vdW": 0.25, "RPBE": 0.25}}, "top_above_the_free_molecule_eV": {"covered": {"rev-vdW-DF2": -0.16, "r²SCAN+rVV10": -0.31, "optB88-vdW": -0.07, "RPBE": 0.35, "range": "0.66 eV, 297% of their mean size (0.24 eV without RPBE)", "signs": "differ, but only by RPBE's"}, "clean": {"rev-vdW-DF2": -0.07, "r²SCAN+rVV10": -0.13, "optB88-vdW": -0.06, "RPBE": 0.38}}, "top_above_the_products_eV": {"covered": {"rev-vdW-DF2": 1.38, "r²SCAN+rVV10": 1.43, "optB88-vdW": 1.51, "RPBE": 1.54, "range": "0.16 eV, 11% of their mean size (0.13 eV without RPBE)"}, "clean": {"rev-vdW-DF2": 1.41, "r²SCAN+rVV10": 1.59, "optB88-vdW": 1.44, "RPBE": 1.44}}, "reaction_energy_eV": {"covered": {"rev-vdW-DF2": -1.28, "r²SCAN+rVV10": -1.48, "optB88-vdW": -1.27, "RPBE": -1.31, "range": "0.21 eV, 16% of their mean size (0.21 eV without RPBE)", "signs": "agree"}, "clean": {"rev-vdW-DF2": -1.21, "r²SCAN+rVV10": -1.43, "optB88-vdW": -1.19, "RPBE": -1.19}}, "rise_of_the_top_from_the_clean_face_eV": {"rev-vdW-DF2": -0.09, "r²SCAN+rVV10": -0.18, "optB88-vdW": -0.01, "RPBE": -0.03, "range": "0.17 eV, of values near zero (0.17 eV without RPBE)", "signs": "too near zero to tell"}, "entrance": "PET-MAD pressed the molecule through the layer onto the slab and lifted it off in several ways, and DFT relaxed only the highest point of the lowest one or two, with the height of its centre held and springs that keep its bonds from stretching far, which can raise it. A point whose layer then moved by over 0.8 Å is passed over, so the easiest way in may be lower. It lay 4.2 Å from the slab, and at -0.15 eV against the free molecule in rev-vdW-DF2. So no clear barrier over the gas was seen, but the potential may hide one further in.", "rates": {"about": "By transition-state theory, at kT/h over the highest in free energy of the top and the two sides, with no tunnelling, diffusion or count of equivalent paths. Where two fragments meet, a constant is per site, and is to be multiplied by both coverages. The adsorbate's atoms vibrate harmonically on a rigid slab, with imaginary modes and those under 50 cm⁻¹ raised to that, which understates the entropy of what is loosely bound. They leave out the layer's own vibrations and the entropy of its arrangements.", "°C": [200, 300, 400], "forward": {"rev-vdW-DF2_zero_point_change_to_the_top_eV": -0.06, "rev-vdW-DF2_prefactor_over_the_top_at_300_°C_per_s": "4.1e+10", "log10_rate_constant_per_s": {"rev-vdW-DF2": [10.3, 10.3, 10.3], "r²SCAN+rVV10": [11.9, 11.6, 11.5], "optB88-vdW": [8.6, 8.9, 9.2], "RPBE": [8.8, 9.1, 9.3], "range": [3.3, 2.7, 2.3], "range_without_RPBE": [3.3, 2.7, 2.3]}}, "backward": {"rev-vdW-DF2_zero_point_change_to_the_top_eV": -0.05, "rev-vdW-DF2_prefactor_over_the_top_at_300_°C_per_s": "1.1e+12", "log10_rate_constant_per_s": {"rev-vdW-DF2": [-2.1, 0.4, 2.1], "r²SCAN+rVV10": [-2.6, -0.1, 1.8], "optB88-vdW": [-3.6, -0.8, 1.1], "RPBE": [-3.8, -1.1, 0.9], "range": [1.7, 1.5, 1.2], "range_without_RPBE": [1.5, 1.2, 1.0]}}, "from_the_gas": {"about": "Of an ideal gas that is trapped at every collision, and then either leaves or takes this step, on 15 sites a nm². It assumes a free way to where the path begins, which may be a ready hole in the layer, so the real chance may be orders of magnitude lower.", "collisions_per_site_and_s_at_10_Pa": [14000.0, 13000.0, 12000.0], "log10_chance_per_collision_if_the_way_in_is_free": {"rev-vdW-DF2": [-1.2, -1.5, -1.6], "r²SCAN+rVV10": [-0.2, -0.4, -0.6], "optB88-vdW": [-2.2, -2.3, -2.3], "RPBE": [-6.7, -6.0, -5.5], "range": [6.5, 5.6, 4.9], "range_without_RPBE": [2.0, 1.9, 1.7]}}}, "in_rev-vdW-DF2": {"apart": {"SiH4*": "it lies clear of the slab", "H*": "H to 1 Si", "SiH3*": "Si to 1 Si"}, "along_the_path": {"before": {"eV_against_the_top_on_the_structures_mesh": -0.05, "parting_Si1–H4_Å": 1.71, "bonded": "Si to 2 Ni and 1 Si; H to 1 Ni (×2)"}, "top": {"eV_against_the_top_on_the_structures_mesh": 0.0, "parting_Si1–H4_Å": 2.03, "bonded": "Si to 2 Ni and 1 Si; H to 1 Ni (×2)"}, "after": {"eV_against_the_top_on_the_structures_mesh": -0.06, "parting_Si1–H4_Å": 2.58, "bonded": "Si to 2 Ni and 1 Si; H to 1 Ni and 1 Si; H to 1 Ni"}}, "at_the_top": {"bonds_to_the_slab_Å": {"Si1–Ni(s)": [2.26, 2.46], "Si1–Si(s)": [2.85], "H4–Ni(s)": [1.56], "H5–Ni(s)": [1.68]}, "own_bonds_Å": {"Si1–H2": 1.5, "Si1–H3": 1.5, "Si1–H5": 1.62}, "bader_charge_e": -0.05, "bader_charges_e": {"Si1": 2.01, "H2": -0.65, "H3": -0.64, "H4": -0.23, "H5": -0.54}, "work_function_eV": {"the_layer_alone": 4.02, "with_it": 4.1}, "wavenumbers_cm-1": "505i 110 180 296 384 493 537 630 754 900 1202 1502 1604 2095 2113", "to_the_nearest_spectators_Å": ["H5–C(l) 2.96", "H4–H(l) 4.57"], "structure_Å": "Si1 0.00 0.00 1.78; H2 -0.58 1.10 2.62; H3 0.67 -0.98 2.69; H4 1.61 1.13 1.27; H5 -1.34 -0.83 1.39; Ni(s) -1.16 -0.70 -0.27; Si(s) -0.81 1.78 -0.30; Ni(s) 1.19 0.48 -0.08; C(l) -4.17 -0.06 1.78; H(l) 5.63 3.05 2.26"}}, "notes": ["Some of the clean face's values are from a cell of another width.", "On the clean face, the saddle's mode hardly changes the reacting Si–H distance, so it's mainly another motion, such as a turn, a slide or an approach to the slab.", "The two faces' tops are bound in unlike ways, so their difference includes a change of path.", "Where a top lies below the reactants or the products, the barrier is only the rise to the higher of those.", "In RPBE the reactant lies above the free molecule at this structure, so barriers and rates from that state mean little there."], "doubts": ["Some of these results are doubtful; see the notes after them."], "notes_on_the_results": {"doubts": ["In rev-vdW-DF2 1 of 5 starts of SiH4* didn't stay as they were. The lowest of those became SiH3* + H*, 0.17 eV below the given state, which may be short-lived.", "In rev-vdW-DF2 the minimum just after the top is shallow, and lies about 1.31 eV above the products' own states. The way on from there wasn't followed, so the barrier may be too low."]}, "run_times": ["a search for a fragment's layers with the learned potential PET-MAD (200 atoms): 3,803 s on 16 vCPUs (AMD EPYC).", "anneals by molecular dynamics, and relaxations with a learned potential, and not DFT (140 atoms): 135 s on one shared H100.", "relaxations with a learned potential, and not DFT (140 atoms): 2 s on one shared H100.", "rev-vdW-DF2 relaxation of a slab in our DFT code, 4 runs (140 atoms): 130 to 193 s each on 16 vCPUs (AMD EPYC).", "rev-vdW-DF2 single point on a slab in our DFT code, with a search for lower electronic states, 4 runs (140 to 145 atoms): 44 to 1,358 s each on 16 vCPUs (AMD EPYC, Intel Xeon).", "a search for a fragment's poses with the learned potential PET-MAD (125 atoms): 537 s on 16 vCPUs (Intel Xeon).", "a search for a step's saddles with the learned potential PET-MAD, 2 runs (125 to 145 atoms): 1,744 to 2,714 s each on 16 vCPUs (AMD EPYC, Intel Xeon).", "a search for a fragment's poses among spectators with the learned potential PET-MAD (145 atoms): 863 s on 16 vCPUs (AMD EPYC).", "rev-vdW-DF2 search for a saddle and its ends in our DFT code, with the learned potential PET-MAD choosing the steps (145 atoms): 1,631 s on 16 vCPUs (Intel Xeon).", "r²SCAN+rVV10 single point on a slab in our DFT code, with a search for lower electronic states, 2 runs (140 to 145 atoms): 397 to 530 s each on 16 vCPUs (Intel Xeon).", "optB88-vdW single point on a slab in our DFT code, with a search for lower electronic states, 2 runs (140 to 145 atoms): 66 to 168 s each on 16 vCPUs (AMD EPYC, Intel Xeon).", "RPBE single point on a slab in our DFT code, with a search for lower electronic states, 2 runs (140 to 145 atoms): 180 to 233 s each on 16 vCPUs (Intel Xeon).", "rev-vdW-DF2 force constants of an adsorbate by finite differences in our DFT code (145 atoms): 975 s on 16 vCPUs (AMD EPYC)."]}